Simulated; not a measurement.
{"material": "amorphous Sc₀.₆La₀.₄O₁.₅ on monolayer MoS₂", "family": "amorphous insulators on monolayer channels", "design": {"channel": "MoS2", "host": "Sc", "guest": "La", "share": 0.4, "nitrogen": 0}, "what": "one periodic stack of amorphous Sc₀.₆La₀.₄O₁.₅ and monolayer MoS₂, with two interfaces", "formula": "La18Mo12Sc26H8O70S24", "method": "A stack is periodic, with one perfect trigonal prismatic sheet of 12 formula units between the two faces of a film of the insulator. The film was melted and quenched alone by the learned potential PET-MAD, with every mass set to 25 u, and four hydrogens on each face, which extra anions balance (two H₂O in an oxide). Restraints kept it within 21 Å, the anions apart, and each hydrogen on an anion near its face. That potential, with D3's dispersion, laid the sheet on the film and set the stack's height. Then r²SCAN+rVV10 relaxed its atoms for up to about eight steps at Γ, and r²SCAN at one other k-point lined up the sheet and the film's middle by the potentials at their atoms. The insulator's edges are medians over 6 cells of the glass alone, which PET-MAD quenched and r²SCAN relaxed. They are from PBE0 with 1/ε∞ of exact exchange, in one snapshot of PET-MAD's zero-point and 300 K vibrations. The sheet is cut from the 2H crystal, as r²SCAN+rVV10 relaxes that. Its edges are the free sheet's in HSE06, each moved as spin–orbit coupling moves r²SCAN's. The code is our DFT code, but for the crystal, the spin–orbit shifts and the glass's ε∞, which are VASP's.", "check_against_measurements": {"summary": "This method failed its check, against 20 barriers for holes by photoemission on MoS₂ and WS₂ of one or more layers. A change of insulator was 1.31 eV off (root mean square), where 0.5 was allowed and predicting no change gives 1.28. The values were 1.0 eV off, and the worst, one each of TiO₂ and ZnO, 2.5 eV. Three changes of channel on silica were 0.95 eV off, against 0.57. Six conduction edges by internal photoemission were from 0.4 eV too low to 1.4 eV too high. These figures are from before hydrogen was tethered to the anions in the melt. The channel's gap, which the barrier for electrons subtracts, is unchecked, as are the density, the permittivity and the bonds.", "properties": {}}, "caveats": ["The barriers rest on the dipoles of the film's faces, which the potential and the assumed amount of hydrogen set, and the standard errors leave that out. The potential feels no long-range field, and nothing keeps a film unpolarised. So a stack's barriers are for the film's middle, between faces whose own can differ by 2 eV. An insulator that is grown on a sheet may meet it quite differently, and its screening of the sheet's gap isn't included.", "A stack has a gap if r²SCAN gives it over 0.3 eV at its one k-point. The others are averaged in, and the mean is unsound if they are the majority.", "By our own rule, a cell is partly crystallised if its cations' strongest Bragg peak is over half a perfect crystal's. Glassy ones have 0.15 to 0.4 of it, and some lie between.", "The hybrid's gaps of these glasses can miss those of real films by about 2 eV either way. Silica's is 9.9 eV against a measured 8.9 (Afanas'ev and Stesmans, 2000).", "The quick quench leaves defects in some films, such as molecules of water, or silicon with under four anions."], "this_stack": {"electron_barrier_ev": 3.578, "hole_barrier_ev": -0.049, "r2scan_gap_at_one_k_point_ev": 1.069}, "mean_of_all_stacks": {"electron_barrier_ev": 3.569, "hole_barrier_ev": -0.037, "percent_with_a_gap": 100.0}, "partly_crystallised": false, "strongest_bragg_peak_of_the_cations": 0.391, "closest_pair_across_without_hydrogen": {"atoms": "S–O", "angstrom": 2.81}, "hydrogens_on_no_anion": 0, "oxygens_with_two_or_more_hydrogens": 0, "quench_ps": 14.7, "structure_from_learned_potential": {"lattice_angstrom": [[11.0, 0.0, 0.0], [-5.5, 9.526, 0.0], [0.0, 0.0, 23.956]], "sites_fractional": [["Mo", 0.1595, 0.6564, 0.0792], ["S", 0.8278, 0.3242, 0.0126], ["S", 0.8233, 0.3211, 0.143], ["Mo", 0.3266, 0.9891, 0.0755], ["S", 0.9929, 0.6538, 0.015], ["S", 0.991, 0.6566, 0.1439], ["Mo", 0.1588, 0.157, 0.0766], ["S", 0.8278, 0.824, 0.0116], ["S", 0.8236, 0.8215, 0.1413], ["Mo", 0.3272, 0.4898, 0.0773], ["S", 0.9917, 0.1576, 0.0124], ["S", 0.9918, 0.1552, 0.1424], ["Mo", 0.4927, 0.8238, 0.0764], ["S", 0.1585, 0.4894, 0.0147], ["S", 0.1589, 0.4885, 0.1431], ["Mo", 0.4909, 0.3226, 0.0748], ["S", 0.1576, 0.9887, 0.0117], ["S", 0.1629, 0.9916, 0.1408], ["Mo", 0.6601, 0.6572, 0.0755], ["S", 0.3238, 0.3231, 0.011], ["S", 0.3278, 0.3223, 0.1413], ["Mo", 0.8256, 0.9896, 0.077], ["S", 0.4924, 0.6568, 0.011], ["S", 0.4973, 0.6603, 0.14], ["Mo", 0.659, 0.1565, 0.0763], ["S", 0.3235, 0.8196, 0.0118], ["S", 0.3288, 0.826, 0.1423], ["Mo", 0.8253, 0.4883, 0.0783], ["S", 0.4925, 0.1557, 0.0102], ["S", 0.4916, 0.1587, 0.139], ["Mo", 0.9919, 0.8223, 0.0776], ["S", 0.6612, 0.49, 0.0115], ["S", 0.6549, 0.4877, 0.1406], ["Mo", 0.9913, 0.3216, 0.0783], ["S", 0.6594, 0.9894, 0.0121], ["S", 0.6582, 0.9906, 0.1415], ["Sc", 0.4801, 0.1801, 0.5721], ["O", 0.5606, 0.6462, 0.5622], ["O", 0.3554, 0.5334, 0.2512], ["La", 0.3066, 0.5984, 0.5882], ["Sc", 0.0955, 0.6673, 0.5273], ["Sc", 0.7134, 0.1463, 0.8086], ["La", 0.7582, 0.3822, 0.5099], ["O", 0.7382, 0.7092, 0.3718], ["Sc", 0.6869, 0.0889, 0.6259], ["Sc", 0.1185, 0.6476, 0.6973], ["O", 0.0714, 0.1902, 0.5078], ["La", 0.1391, 0.1756, 0.6049], ["O", 0.5174, 0.7362, 0.4588], ["O", 0.177, 0.7355, 0.6066], ["O", 0.1113, 0.1713, 0.7014], ["O", 0.4913, 0.7442, 0.3503], ["Sc", 0.9383, 0.3831, 0.6322], ["O", 0.9116, 0.9265, 0.5912], ["Sc", 0.6878, 0.8071, 0.6107], ["O", 0.2039, 0.3519, 0.8112], ["O", 0.0117, 0.9612, 0.256], ["Sc", 0.8942, 0.0817, 0.7135], ["O", 0.0808, 0.5139, 0.8894], ["O", 0.2819, 0.0789, 0.5982], ["La", 0.292, 0.4341, 0.7302], ["O", 0.3139, 0.4592, 0.3713], ["O", 0.4816, 0.6624, 0.6584], ["Sc", 0.5139, 0.2407, 0.4054], ["O", 0.1917, 0.8929, 0.8171], ["Sc", 0.0393, 0.3687, 0.8264], ["O", 0.2433, 0.8612, 0.2885], ["O", 0.8786, 0.9084, 0.7482], ["Sc", 0.9643, 0.51, 0.387], ["O", 0.8824, 0.0386, 0.3732], ["O", 0.6735, 0.506, 0.4585], ["O", 0.8296, 0.3483, 0.8368], ["Sc", 0.2931, 0.937, 0.6508], ["O", 0.0393, 0.4586, 0.5617], ["O", 0.2728, 0.7962, 0.4837], ["O", 0.5061, 0.1421, 0.8217], ["O", 0.782, 0.1633, 0.3035], ["O", 0.0164, 0.3444, 0.3972], ["O", 0.6899, 0.9391, 0.6765], ["O", 0.6937, 0.2386, 0.7287], ["O", 0.9722, 0.7028, 0.3972], ["La", 0.3018, 0.1116, 0.2824], ["La", 0.1458, 0.4551, 0.3008], ["Sc", 0.537, 0.5004, 0.6259], ["O", 0.6971, 0.0263, 0.8794], ["O", 0.355, 0.0663, 0.723], ["Sc", 0.9417, 0.7656, 0.6162], ["Sc", 0.0446, 0.3629, 0.4865], ["La", 0.9121, 0.7322, 0.3032], ["Sc", 0.3373, 0.6266, 0.4132], ["O", 0.084, 0.8399, 0.6817], ["O", 0.7414, 0.329, 0.3902], ["La", 0.1119, 0.9934, 0.7584], ["Sc", 0.6775, 0.8435, 0.4009], ["O", 0.4928, 0.3198, 0.3297], ["O", 0.5091, 0.1234, 0.2554], ["La", 0.4614, 0.473, 0.4928], ["O", 0.0784, 0.5314, 0.7739], ["La", 0.2186, 0.8649, 0.3953], ["O", 0.8147, 0.8709, 0.4685], ["O", 0.6617, 0.4374, 0.7865], ["O", 0.9461, 0.5145, 0.3023], ["O", 0.5582, 0.3855, 0.5661], ["O", 0.6253, 0.9986, 0.4052], ["O", 0.9138, 0.5225, 0.6794], ["O", 0.7466, 0.6713, 0.6475], ["O", 0.1819, 0.6339, 0.3728], ["O", 0.7167, 0.8838, 0.2693], ["O", 0.1548, 0.018, 0.3591], ["Sc", 0.9067, 0.071, 0.2933], ["Sc", 0.8075, 0.1787, 0.3937], ["La", 0.7779, 0.5398, 0.8782], ["O", 0.9307, 0.6928, 0.5349], ["O", 0.9178, 0.6405, 0.7966], ["La", 0.5397, 0.776, 0.8577], ["Sc", 0.5098, 0.8038, 0.7175], ["O", 0.6886, 0.9655, 0.5624], ["Sc", 0.3775, 0.9336, 0.7881], ["La", 0.7049, 0.34, 0.2827], ["O", 0.0069, 0.7231, 0.9031], ["O", 0.5002, 0.6613, 0.7714], ["Sc", 0.8709, 0.0313, 0.5173], ["La", 0.5304, 0.5568, 0.3163], ["O", 0.7181, 0.5592, 0.2683], ["Sc", 0.1183, 0.6894, 0.8395], ["O", 0.8321, 0.1895, 0.4836], ["O", 0.1058, 0.2334, 0.2998], ["O", 0.4801, 0.0078, 0.6075], ["O", 0.6891, 0.6741, 0.8552], ["La", 0.1524, 0.2048, 0.3995], ["Sc", 0.8294, 0.7004, 0.4502], ["La", 0.5218, 0.9433, 0.4939], ["O", 0.3316, 0.7674, 0.8409], ["O", 0.9801, 0.5129, 0.4698], ["O", 0.7276, 0.2767, 0.5979], ["Sc", 0.5289, 0.2621, 0.7426], ["O", 0.5721, 0.9428, 0.7828], ["O", 0.9059, 0.1888, 0.6396], ["O", 0.2552, 0.5023, 0.4871], ["O", 0.3264, 0.8071, 0.7127], ["O", 0.9041, 0.1898, 0.7797], ["O", 0.4831, 0.3952, 0.6995], ["O", 0.3235, 0.4024, 0.6004], ["O", 0.1527, 0.4957, 0.6665], ["La", 0.7206, 0.6651, 0.755], ["Sc", 0.8468, 0.444, 0.7607], ["La", 0.5359, 0.9579, 0.3023], ["O", 0.3635, 0.2601, 0.4432], ["O", 0.4277, 0.0552, 0.3678], ["O", 0.5356, 0.1668, 0.4933], ["H", 0.3645, 0.533, 0.2114], ["H", 0.7117, 0.8502, 0.2318], ["H", 0.2201, 0.7994, 0.257], ["H", 0.9928, 0.9482, 0.2166], ["H", 0.4813, 0.1584, 0.8582], ["H", 0.124, 0.5263, 0.9254], ["H", 0.0242, 0.8173, 0.8985], ["H", 0.7388, 0.0634, 0.9151]]}, "structure_after_r2scan": {"lattice_angstrom": [[11.0, 0.0, 0.0], [-5.5, 9.526, 0.0], [0.0, 0.0, 23.956]], "sites_fractional": [["Mo", 0.1525, 0.5904, 0.0724], ["S", 0.8203, 0.2589, 0.0063], ["S", 0.8179, 0.2563, 0.1373], ["Mo", 0.3202, 0.9243, 0.0709], ["S", 0.9868, 0.5908, 0.0076], ["S", 0.9865, 0.5908, 0.1382], ["Mo", 0.1524, 0.0908, 0.0724], ["S", 0.821, 0.7574, 0.0067], ["S", 0.8196, 0.7578, 0.1375], ["Mo", 0.3198, 0.4238, 0.0727], ["S", 0.9861, 0.0908, 0.0065], ["S", 0.9844, 0.0915, 0.1366], ["Mo", 0.4855, 0.757, 0.0717], ["S", 0.1538, 0.424, 0.0073], ["S", 0.1511, 0.4231, 0.1375], ["Mo", 0.4854, 0.2554, 0.0719], ["S", 0.1518, 0.9245, 0.007], ["S", 0.1552, 0.9247, 0.1372], ["Mo", 0.6541, 0.5911, 0.0719], ["S", 0.3186, 0.2571, 0.0072], ["S", 0.3199, 0.2564, 0.1382], ["Mo", 0.819, 0.9237, 0.0717], ["S", 0.486, 0.5899, 0.0067], ["S", 0.4896, 0.5925, 0.1364], ["Mo", 0.6518, 0.0907, 0.0709], ["S", 0.3185, 0.7559, 0.0061], ["S", 0.3201, 0.7585, 0.1371], ["Mo", 0.8205, 0.4244, 0.0725], ["S", 0.4857, 0.0908, 0.0052], ["S", 0.4857, 0.0891, 0.1362], ["Mo", 0.9866, 0.7571, 0.0725], ["S", 0.6528, 0.4231, 0.0071], ["S", 0.6522, 0.4228, 0.1373], ["Mo", 0.9855, 0.2575, 0.0717], ["S", 0.6518, 0.9223, 0.0064], ["S", 0.6516, 0.9245, 0.1366], ["Sc", 0.4372, 0.1799, 0.5575], ["O", 0.5605, 0.6601, 0.5644], ["O", 0.3489, 0.5657, 0.2482], ["La", 0.3117, 0.6156, 0.5908], ["Sc", 0.0997, 0.6832, 0.5291], ["Sc", 0.7145, 0.1776, 0.8136], ["La", 0.7552, 0.3908, 0.5133], ["O", 0.7346, 0.7185, 0.3718], ["Sc", 0.6881, 0.1161, 0.6239], ["Sc", 0.1245, 0.6732, 0.6985], ["O", 0.07, 0.2061, 0.5098], ["La", 0.1283, 0.1949, 0.61], ["O", 0.523, 0.7485, 0.4573], ["O", 0.1862, 0.7561, 0.6078], ["O", 0.1039, 0.1846, 0.7073], ["O", 0.4891, 0.7608, 0.3491], ["Sc", 0.9489, 0.4065, 0.6355], ["O", 0.9088, 0.9463, 0.5921], ["Sc", 0.6857, 0.8253, 0.6141], ["O", 0.2099, 0.3818, 0.8141], ["O", 0.0189, 0.9744, 0.2544], ["Sc", 0.8873, 0.1029, 0.7178], ["O", 0.1012, 0.5379, 0.8946], ["O", 0.2519, 0.0773, 0.595], ["La", 0.2971, 0.4567, 0.7313], ["O", 0.3178, 0.4749, 0.3744], ["O", 0.4926, 0.6898, 0.6614], ["Sc", 0.5183, 0.26, 0.4069], ["O", 0.1917, 0.9149, 0.8211], ["Sc", 0.0437, 0.3937, 0.8285], ["O", 0.2634, 0.8803, 0.2903], ["O", 0.8644, 0.9227, 0.748], ["Sc", 0.9629, 0.5264, 0.39], ["O", 0.887, 0.0556, 0.3749], ["O", 0.6781, 0.5204, 0.4595], ["O", 0.8381, 0.3815, 0.8423], ["Sc", 0.2965, 0.9623, 0.6509], ["O", 0.0523, 0.4791, 0.5639], ["O", 0.2784, 0.8086, 0.4837], ["O", 0.5054, 0.1689, 0.824], ["O", 0.7955, 0.1855, 0.3032], ["O", 0.0191, 0.3617, 0.3985], ["O", 0.6857, 0.968, 0.6765], ["O", 0.6991, 0.2674, 0.7343], ["O", 0.9749, 0.7208, 0.3997], ["La", 0.3055, 0.1284, 0.2861], ["La", 0.1407, 0.4677, 0.3047], ["Sc", 0.5404, 0.5133, 0.6259], ["O", 0.6928, 0.0601, 0.8862], ["O", 0.3562, 0.0905, 0.7242], ["Sc", 0.945, 0.7898, 0.6154], ["Sc", 0.0466, 0.3796, 0.4891], ["La", 0.9085, 0.7479, 0.3065], ["Sc", 0.3374, 0.6435, 0.4149], ["O", 0.0858, 0.8564, 0.6819], ["O", 0.7432, 0.3445, 0.3889], ["La", 0.0977, 0.9964, 0.7582], ["Sc", 0.6827, 0.8591, 0.3999], ["O", 0.4913, 0.3402, 0.3313], ["O", 0.5161, 0.1505, 0.2508], ["La", 0.4686, 0.4982, 0.4911], ["O", 0.0802, 0.559, 0.7769], ["La", 0.2231, 0.8812, 0.3963], ["O", 0.815, 0.886, 0.4686], ["O", 0.6637, 0.4601, 0.7914], ["O", 0.9477, 0.5357, 0.3038], ["O", 0.5447, 0.3852, 0.5662], ["O", 0.6268, 0.0129, 0.4022], ["O", 0.9205, 0.5449, 0.6829], ["O", 0.75, 0.6892, 0.6468], ["O", 0.1801, 0.648, 0.3741], ["O", 0.7252, 0.9025, 0.2714], ["O", 0.1535, 0.0318, 0.3612], ["Sc", 0.9142, 0.0885, 0.2953], ["Sc", 0.8113, 0.1954, 0.3946], ["La", 0.7719, 0.5622, 0.8784], ["O", 0.937, 0.715, 0.5351], ["O", 0.9188, 0.67, 0.7991], ["La", 0.547, 0.8069, 0.8587], ["Sc", 0.5124, 0.8317, 0.7197], ["O", 0.6861, 0.982, 0.5637], ["Sc", 0.3777, 0.9596, 0.7905], ["La", 0.7059, 0.3592, 0.2857], ["O", 0.0078, 0.7396, 0.9088], ["O", 0.4996, 0.6869, 0.7737], ["Sc", 0.871, 0.0448, 0.5188], ["La", 0.5259, 0.5743, 0.315], ["O", 0.7161, 0.5789, 0.2651], ["Sc", 0.1192, 0.7117, 0.8423], ["O", 0.8302, 0.2024, 0.4839], ["O", 0.114, 0.2489, 0.3003], ["O", 0.4807, 0.0487, 0.6028], ["O", 0.6839, 0.6975, 0.8586], ["La", 0.1562, 0.222, 0.4036], ["Sc", 0.834, 0.7163, 0.4542], ["La", 0.5287, 0.9582, 0.4928], ["O", 0.3328, 0.7921, 0.8446], ["O", 0.9787, 0.5261, 0.4727], ["O", 0.7545, 0.3123, 0.6012], ["Sc", 0.5309, 0.2858, 0.7449], ["O", 0.5749, 0.9726, 0.7857], ["O", 0.9094, 0.2083, 0.6426], ["O", 0.2574, 0.5168, 0.4878], ["O", 0.3311, 0.8358, 0.7148], ["O", 0.902, 0.2127, 0.7854], ["O", 0.499, 0.4306, 0.7041], ["O", 0.3238, 0.4182, 0.6103], ["O", 0.1605, 0.5204, 0.6707], ["La", 0.7085, 0.6773, 0.753], ["Sc", 0.8531, 0.473, 0.7633], ["La", 0.5385, 0.9759, 0.3044], ["O", 0.3652, 0.2693, 0.4506], ["O", 0.4309, 0.0782, 0.3648], ["O", 0.5382, 0.1765, 0.4872], ["H", 0.3364, 0.5101, 0.2154], ["H", 0.7162, 0.8504, 0.2379], ["H", 0.2169, 0.7969, 0.2677], ["H", 0.9918, 0.9553, 0.2157], ["H", 0.4765, 0.1896, 0.8588], ["H", 0.1957, 0.5717, 0.9072], ["H", 0.0269, 0.833, 0.8994], ["H", 0.7531, 0.1065, 0.9174]]}, "definitions": "The barrier for holes is the channel's valence edge less the insulator's, and that for electrons is the insulator's conduction edge less the channel's. By our own rule, the glass's valence edge passes over one filled level for every 20 anions, which in oxides usually puts it 0.2 to 0.7 eV under the highest, and with nitrogen can put it further. Its conduction edge passes over up to as many empty levels that are spread over fewer than ten atoms.", "run_times": ["r²SCAN and HSE06 on the channel in our DFT code, 2 runs (3 to 12 atoms): 8 to 30 s each on 16 vCPUs (AMD EPYC, Intel Xeon).", "melt, quench and vibrations of the glass with PET-MAD, 6 runs (100 atoms): 1,692 to 2,012 s each on 4 vCPUs (AMD EPYC).", "r²SCAN relaxation of the glass in our DFT code, 6 runs (100 atoms): 200 to 399 s each on 16 vCPUs (AMD EPYC, Intel Xeon).", "levels of the glass in our DFT code, once with HSE06 and twice with dielectric-dependent PBE0, 6 runs (100 atoms): 235 to 506 s each on 16 vCPUs (AMD EPYC, Intel Xeon).", "melt and quench of the film with PET-MAD, 16 runs (122 atoms): 839 to 2,504 s each on 4 vCPUs (AMD EPYC, Intel Xeon).", "relaxation of the sheet on the film with PET-MAD and D3, 16 runs (158 atoms): 248 to 758 s each on 4 vCPUs (AMD EPYC, Intel Xeon).", "r²SCAN+rVV10 relaxation of the stack in our DFT code, 15 runs (158 atoms): 78 to 184 s each on 16 vCPUs (AMD EPYC, Intel Xeon).", "r²SCAN+rVV10 relaxation of the stack in our DFT code, with no result as it stopped with an error, 2 runs: 358 to 585 s each on 16 vCPUs (AMD EPYC)."]}